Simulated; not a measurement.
{"formula": "Ni2MnSe3", "space_group": "P2_1/m", "property": "Bader charges", "method": {"name": "r²SCAN+rVV10, with Bader's analysis of the density", "program": "our DFT code", "known_error": "In our tests on over 100 crystals, our DFT code's and VASP's mean charges of an element differed by 0.01 e in the median, and by about 0.3 e at most, in perchlorates, where our DFT code's match a calculation with all the electrons."}, "notes": ["Sites are numbered by element in the order of the structure's list, and are given only where an element's atoms differ by 0.05 e or more.", "A Bader charge is not an oxidation state: in a salt it's usually smaller, and in an alloy it also counts how the atoms share the space.", "Our own script averages the atoms' charges, and gives any maximum of the density on a bond between two like atoms of a non-metal or metalloid to those atoms.", "Electrons between the atoms, as in an electride, count as an atom's unless the density has a maximum there.", "The remaining notes are on the crystal's structure and ground state.", "Without a U, r²SCAN+rVV10 can turn an insulating sulfide or selenide with moments into a metal, as r²SCAN did GaV₄S₈ in our tests, though most such metals had no gap in HSE06 either.", "r²SCAN+rVV10 can give a metal moments that are too large, or that the real one lacks, and can choose the wrong order."], "values": {"mean_charges_e": {"Ni": 0.3, "Mn": 1.04, "Se": -0.55}, "charges_of_unlike_sites_e": {"Ni1": 0.24, "Ni2": 0.37, "Se1": -0.51, "Se2": -0.55, "Se3": -0.58}, "mean_basin_volumes_Å3": {"Ni": 11.9, "Mn": 10.9, "Se": 26.1}}, "structure": {"cell": {"a": 6.741, "b": 3.603, "c": 9.504, "beta": 101.11}, "sites": [["Ni", "2e", 0.0547, 0.25, 0.4223], ["Ni", "2e", 0.5964, 0.25, 0.0855], ["Mn", "2e", 0.2207, 0.25, 0.7012], ["Se", "2e", 0.5717, 0.25, 0.8338], ["Se", "2e", 0.7273, 0.25, 0.4986], ["Se", "2e", 0.9457, 0.25, 0.1735]], "relaxed_in": "r²SCAN+rVV10", "starting_structure": "a calculated one from the Open Quantum Materials Database"}, "ground_state": {"method": "r²SCAN+rVV10", "program": "our DFT code", "energy_above_hull_meV_per_atom": 110, "magnetic_order": "antiferromagnetic"}, "run_times": {"this_property": ["Our DFT code, r²SCAN+rVV10 single point with Bader charges (24 atoms, 200 k-points, spin-polarised): 7.3 min on 16 vCPUs (Intel Xeon)."]}}